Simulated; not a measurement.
{"formula": "Ag3TcBr6Cl2", "space_group": "C2/m", "property": "Bader charges", "method": {"name": "r²SCAN+rVV10, with Bader's analysis of the density", "program": "our DFT code", "known_error": "In our tests on over 100 crystals, our DFT code's and VASP's mean charges of an element differed by 0.01 e in the median, and by about 0.3 e at most, in perchlorates, where our DFT code's match a calculation with all the electrons."}, "notes": ["A Bader charge is not an oxidation state: in a salt it's usually smaller, and in an alloy it also counts how the atoms share the space.", "Our own script averages the atoms' charges, and gives any maximum of the density on a bond between two like atoms of a non-metal or metalloid to those atoms.", "Electrons between the atoms, as in an electride, count as an atom's unless the density has a maximum there.", "The remaining notes are on the crystal's structure and ground state.", "Without a U, r²SCAN+rVV10 can turn an insulating oxide or halide with moments into a metal.", "r²SCAN+rVV10 can give a metal moments that are too large, or that the real one lacks, and can choose the wrong order."], "values": {"mean_charges_e": {"Ag": 0.65, "Tc": 1.41, "Br": -0.39, "Cl": -0.5}, "mean_basin_volumes_Å3": {"Ag": 19.0, "Tc": 13.9, "Br": 31.4, "Cl": 27.2}}, "structure": {"cell": {"a": 13.967, "b": 7.443, "c": 6.186, "beta": 102.06}, "sites": [["Ag", "2a", 0, 0, 0], ["Ag", "4f", 0.25, 0.25, 0.5], ["Tc", "2d", 0, 0.5, 0.5], ["Br", "4i", 0.3805, 0, 0.7503], ["Br", "8j", 0.0952, 0.2576, 0.7382], ["Cl", "4i", 0.164, 0, 0.2547]], "relaxed_in": "r²SCAN+rVV10", "starting_structure": "a calculated one from the Alexandria database"}, "ground_state": {"method": "r²SCAN+rVV10", "program": "our DFT code", "energy_above_hull_meV_per_atom": 40, "magnetic_order": "antiferromagnetic"}, "notes_on_the_results": {"notes": ["The remaining notes are on the crystal's structure and ground state.", "The ground state's Fermi level lies about 0.3 eV below a gap of about 0.7 eV, with 2 holes between them for every 24 atoms."]}, "run_times": {"this_property": ["Our DFT code, r²SCAN+rVV10 single point with Bader charges (24 atoms, 160 k-points, spin-polarised): 1.9 min on 16 vCPUs (Intel Xeon)."]}}